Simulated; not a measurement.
{"formula": "Mg2Ir5B2P", "space_group": "P4/mbm", "property": "relaxed structure and formation energy", "method": {"name": "r²SCAN", "program": "our DFT code", "known_error": "On alloys and other crystals with few anions or none in our tests, it missed measured formation enthalpies by 0.05 eV per atom and volumes by 1.5% on average. Its competing phases and elements may have used any of our builds. Put on one zero, their energies agreed within 0.13 meV per atom in nine of ten, but about one magnetic run in fifty ended in another state."}, "notes": ["A learned potential took the relaxation's first steps, and DFT finished it. No distortion of lower symmetry was looked for, except any that an order of spins or orbitals brings, so the crystal may be unstable against one.", "The values with spin–orbit coupling rest on a further run, with no atom moved. All the others leave it out. In our tests on six compounds, our DFT code and VASP differed by 0.01 eV per atom on average in the coupling's effect on the formation energy.", "The hull is built from a list of measured and predicted phases of these elements, in the same method. Most of those were relaxed by a learned potential and then loosely by DFT, which in a few left the potential's cell as it was.", "In our tests the cohesive energies of 22 transition metals missed by 0.4 eV per atom on average, and a compound carries its elements' errors in proportion.", "The states at the Fermi level are averaged over about 0.1 eV.", "A label such as Ir1 counts that element's sites, in the structure's order.", "Our list of phases has no other structure of this formula, so none was compared."], "structure": {"cell": {"a": 9.286, "c": 2.925}, "sites": [["Mg", "4g", 0.1741, 0.6741, 0], ["Ir", "2c", 0, 0.5, 0.5], ["Ir", "8j", 0.0731, 0.2089, 0.5], ["B", "4g", 0.3735, 0.8735, 0], ["P", "2a", 0, 0, 0]], "relaxed_in": "r²SCAN", "before_relaxation": {"source": "a calculated one from the Open Quantum Materials Database", "space_group": "P4/mbm", "cell": {"a": 9.356, "c": 2.942}, "sites": [["Mg", "4g", 0.1744, 0.6744, 0], ["Ir", "2c", 0, 0.5, 0.5], ["Ir", "8j", 0.073, 0.2094, 0.5], ["B", "4g", 0.3736, 0.8736, 0], ["P", "2a", 0, 0, 0]]}}, "values": {"formation_energy_eV_per_atom": -0.527, "energy_above_hull_meV_per_atom": 8, "cohesive_energy_eV_per_atom": 6.01, "band_gap_eV": 0.0, "states_at_fermi_level_per_eV_per_atom": 0.27, "unenhanced_sommerfeld_coefficient_mJ_per_K2_per_mol_of_atoms": 0.64, "density_g_per_cm3": 13.99, "volume_Å3_per_atom": 12.61, "magnetic_order": "none", "formation_energy_with_spin_orbit_eV_per_atom": -0.502, "band_gap_with_spin_orbit_eV": 0.0, "states_at_fermi_level_with_spin_orbit_per_eV_per_atom": 0.26, "dimensions_of_bonding": 3, "is_polar": false, "nearest_neighbours_Å": {"Ir–B": 2.17, "Ir–P": 2.52, "Mg–B": 2.62}, "neighbours": {"Mg": "3 B (1 at 2.62 and 2 at 2.83 Å), 10 Ir (2 at 2.71, 4 at 2.78 and 4 at 2.93 Å) and 2 Mg at 2.93 Å", "Ir1": "4 B at 2.21 Å, 4 Mg at 2.71 Å and 6 Ir (4 at 2.79 and 2 at 2.93 Å)", "Ir2": "2 B at 2.17 Å (85° apart), 2 P at 2.52 Å, 4 Mg (2 at 2.78 and 2 at 2.93 Å) and 6 Ir at 2.79 to 2.93 Å", "B": "6 Ir (4 at 2.17 and 2 at 2.21 Å) and 3 Mg (1 at 2.62 and 2 at 2.83 Å)", "P": "8 Ir at 2.52 Å [PIr₈ cube]"}, "lowest_mixture_of_other_formulas": [{"formula": "Mg6Ir11B6", "space_group": "Pmmm", "share_of_atoms": 0.767, "formation_energy_eV_per_atom": -0.522, "structure_is_by_analogy": true}, {"formula": "Ir2P", "space_group": "Fm-3m", "share_of_atoms": 0.167, "formation_energy_eV_per_atom": -0.475, "structure_is_from": "the Materials Project"}, {"formula": "IrP2", "space_group": "P2_1/c", "share_of_atoms": 0.067, "formation_energy_eV_per_atom": -0.829, "structure_is_from": "the Materials Project"}], "energy_above_that_mixture_meV_per_atom": 8}, "notes_on_the_results": {"notes": ["The formation energy is relative to hcp Mg, fcc Ir, α-rhombohedral B and black P (measured enthalpies usually start from red P or else from white P, which lies higher).", "The relaxed crystal is itself among the listed phases, one from our own calculations.", "No lower state came from starting with parallel spins.", "Its electrons could fill whole bands, but these overlap the next by at least 1.21 eV."]}, "run_times": {"relaxation_and_ground_state": ["The learned potential PET-MAD, first guess at the structure, which DFT may not use (20 atoms): 12 s on 4 vCPUs (AMD EPYC).", "Our DFT code, r²SCAN single point, 4 runs (20 atoms): from 15 s (126 k-points, light settings) to 28 s (126 k-points, spin-polarised, light settings) on 4 vCPUs (AMD EPYC), summing to 86 s.", "Our DFT code, r²SCAN single point (20 atoms, 352 k-points): 11 s on 16 vCPUs (AMD EPYC).", "Our DFT code, r²SCAN relaxation, 2 runs (20 atoms): 10 s (144 k-points, 5 steps) and 15 s (352 k-points, 4 steps) on 16 vCPUs (AMD EPYC).", "Our DFT code, r²SCAN single point with band energies (20 atoms, 162 k-points, bands at 109 k-points): 16 s on 16 vCPUs (AMD EPYC).", "Our DFT code, r²SCAN single point with density of states (20 atoms, 108 k-points, 864-point k-mesh for the density of states): 13 s on 16 vCPUs (AMD EPYC).", "Our DFT code, r²SCAN+SOC single point with density of states (20 atoms, 108 k-points, 864-point k-mesh for the density of states): 43 s on 16 vCPUs (AMD EPYC).", "Together these used 35 vCPU-minutes."]}}